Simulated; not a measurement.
{"formula": "Ca2Pd4As3P", "space_group": "P-4m2", "property": "Bader charges", "method": {"name": "r²SCAN, with Bader's analysis of the density", "program": "our DFT code", "known_error": "In our tests on over 100 crystals, our DFT code's and VASP's mean charges of an element differed by 0.01 e in the median, and by about 0.3 e at most, in perchlorates, where our DFT code's match a calculation with all the electrons."}, "notes": ["Sites are numbered by element in the order of the structure's list, and are given only where an element's atoms differ by 0.05 e or more.", "A Bader charge is not an oxidation state: in a salt it's usually smaller, and in an alloy it also counts how the atoms share the space.", "Our own script averages the atoms' charges, and gives any maximum of the density on a bond between two like atoms of a non-metal or metalloid to those atoms.", "Electrons between the atoms, as in an electride, count as an atom's unless the density has a maximum there."], "structure": {"cell": {"a": 4.331, "c": 9.964}, "sites": [["Ca", "2g", 0, 0.5, 0.2545], ["Pd", "1a", 0, 0, 0], ["Pd", "1b", 0.5, 0.5, 0], ["Pd", "2g", 0, 0.5, 0.6181], ["As", "1c", 0.5, 0.5, 0.5], ["As", "2g", 0, 0.5, 0.8637], ["P", "1d", 0, 0, 0.5]], "relaxed_in": "r²SCAN", "starting_structure": "a calculated one from the Alexandria database"}, "values": {"mean_charges_e": {"Ca": 1.46, "Pd": -0.38, "As": -0.33, "P": -0.4}, "charges_of_unlike_sites_e": {"Pd1": -0.33, "Pd2": -0.33, "Pd3": -0.44, "As1": -0.17, "As2": -0.41}, "mean_basin_volumes_Å3": {"Ca": 13.9, "Pd": 19.6, "As": 20.6, "P": 18.9}}, "ground_state": {"method": "r²SCAN", "program": "our DFT code", "energy_above_hull_meV_per_atom": 61, "magnetic_order": "none"}, "run_times": {"this_property": ["Our DFT code, r²SCAN single point with Bader charges (10 atoms, 486 k-points): 51 s on 4 vCPUs (AMD EPYC)."]}}